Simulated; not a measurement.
{"formula": "Li3PaGe2Se6", "space_group": "C2/m", "property": "spin–orbit splittings at the band edges", "method": {"name": "r²SCAN with spin–orbit coupling", "program": "dft", "known_error": "In our tests on 11 semiconductors with no atom heavier than tellurium, r²SCAN's split-off energies were typically 5% under the measured ones (in Carrier and Wei, arXiv:cond-mat/0403409), while its gaps are usually too narrow, and its spin splittings have had only one test against measurement (Sakano et al., arXiv:1205.3005)."}, "notes": ["The bands, and so the gap, were made self-consistent with spin–orbit coupling, with no atom moved.", "The crystal has an inversion, which with time reversal keeps every level twofold, so no band's spins are split.", "Coordinates of k are in the reciprocal axes of the conventional cell.", "The remaining notes are on the crystal's structure and ground state.", "Few compounds of Pa have been made, so a missing competing phase is likelier than usual.", "With spin–orbit coupling a gap in r²SCAN is usually too narrow, so it needn't be nearer the real one than the gap without."], "structure": {"cell": {"a": 6.994, "b": 12.116, "c": 6.754, "beta": 110.15}, "sites": [["Li", "2a", 0, 0, 0], ["Li", "4g", 0, 0.3281, 0], ["Pa", "2d", 0, 0.5, 0.5], ["Ge", "4h", 0, 0.1651, 0.5], ["Se", "4i", 0.2524, 0, 0.7444], ["Se", "8j", 0.2467, 0.3362, 0.7472]], "relaxed_in": "r²SCAN", "starting_structure": "a calculated one from the Alexandria database"}, "values": {"r²SCAN_gap_without_the_coupling_eV": 1.09, "r²SCAN_gap_with_the_coupling_eV": 0.92, "valence_top_at": "zone-boundary point k = (0, 1, 0)", "conduction_bottom_at": "near k = (0.67, 0, −0.08)", "valence_spin_splitting_meV": 0, "valence_spin_splitting_coefficient_α_eV_Å": 0, "conduction_spin_splitting_meV": 0, "conduction_spin_splitting_coefficient_α_eV_Å": 0}, "ground_state": {"method": "r²SCAN", "program": "dft", "energy_above_hull_meV_per_atom": 32, "magnetic_order": "none"}, "notes_on_the_results": {"notes": ["Without the coupling, neither edge is a threefold level that lies clear of the other bands, so no split-off energy is given.", "The remaining notes are on the crystal's structure and ground state.", "At its size, the gap in r²SCAN is typically 20 to 40% too narrow, by our tests, and can be under half the real one."]}, "run_times": {"this_property": ["r²SCAN+SOC single point with band energies (12 atoms, 36 k-points, with a search for the band edges over many further k-points): 15 s on 16 vCPUs (Intel Xeon)."]}}